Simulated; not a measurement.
{"formula": "CrNb2O6", "space_group": "C2/c", "property": "relaxed structure and formation energy", "method": {"name": "r²SCAN+U (U = 1 eV on Cr)", "program": "dft", "known_error": "On oxides and halides with a U in our tests, it missed measured formation enthalpies by 0.03 eV per atom and volumes by 1% on average. Its competing phases and elements may have used any of our builds. Put on one zero, their energies agreed within 0.13 meV per atom in nine of ten, but about one magnetic run in fifty ended in another state."}, "notes": ["A learned potential took the relaxation's first steps, and DFT finished it. No distortion of lower symmetry was looked for, except any that an order of spins or orbitals brings, so the crystal may be unstable against one.", "The hull is built from a list of measured and predicted phases of these elements, in the same method. Most of those were relaxed by a learned potential and then loosely by DFT, which in a few left the potential's cell as it was.", "The energies of the metals with a U, and of O₂, F₂ and Cl₂, each have a shift that is fitted to measured formation enthalpies.", "A label such as O1 counts that element's sites, in the structure's order.", "The formation energy is relative to Cr's fitted energy, bcc Nb and O₂'s fitted energy.", "Its gap is called direct or indirect in the zone of the magnetic cell, which is twice as large as the crystal's primitive cell and folds its bands.", "In our tests on oxides, the gap in r²SCAN with a U missed measured ones by 0.5 eV on average, and was about as often too wide as too narrow.", "r²SCAN+U can choose the wrong magnetic order, or give one to a crystal that really has none."], "caution": "Some of these results are doubtful; see the notes after them.", "structure": {"cell": {"a": 17.575, "b": 4.744, "c": 5.741, "beta": 99.62}, "sites": [["Cr", "4e", 0, 0.004, 0.25], ["Nb", "8f", 0.1712, 0.249, 0.6391], ["O", "8f", 0.0776, 0.0493, 0.5381], ["O", "8f", 0.1403, 0.4801, 0.8587], ["O", "8f", 0.2231, 0.0411, 0.3514]], "relaxed_in": "r²SCAN+U (U = 1 eV on Cr)", "before_relaxation": {"source": "a calculated one from the Open Quantum Materials Database", "space_group": "C2/c", "cell": {"a": 17.384, "b": 4.737, "c": 5.828, "beta": 98.75}, "sites": [["Cr", "4e", 0, 0.0354, 0.25], ["Nb", "8f", 0.1704, 0.2518, 0.6472], ["O", "8f", 0.0778, 0.043, 0.5377], ["O", "8f", 0.1358, 0.4825, 0.865], ["O", "8f", 0.2241, 0.0377, 0.357]]}}, "values": {"formation_energy_eV_per_atom": -2.75, "energy_above_hull_meV_per_atom": 50, "band_gap_eV": 1.79, "gap_is_direct": false, "least_direct_gap_eV": 1.82, "density_g_per_cm3": 4.7, "volume_Å3_per_atom": 13.11, "magnetic_order": "antiferromagnetic", "kind_of_order_is_decided_in_this_method": true, "net_moment_μB_per_formula_unit": 0.0, "dimensions_of_bonding": 3, "is_polar": false, "nearest_neighbours_Å": {"Nb–O": 1.82, "Cr–O": 1.97}, "neighbours": {"Cr": "4 O (2 at 1.97 and 2 at 1.99 Å) [CrO₄ square, angles 87 to 94°]", "Nb": "6 O at 1.82 to 2.24 Å [NbO₆ octahedron, uneven bonds, angles 76 to 100°]", "O1": "1 Nb at 1.90 Å and 2 Cr at 1.97 and 1.99 Å", "O2": "2 Nb at 1.82 and 2.06 Å (148° apart)", "O3": "3 Nb (1 at 1.96, 1 at 2.10 and 1 at 2.24 Å)"}, "shortest_distances_of_other_pairs_Å": {"Cr–Cr": 2.87, "Cr–Nb": 3.4, "Nb–Nb": 3.42}, "lowest_mixture_of_other_formulas": [{"formula": "CrNbO4", "space_group": "C2/m", "share_of_atoms": 0.667, "formation_energy_eV_per_atom": -2.755, "structure_is_from": "Alexandria"}, {"formula": "NbO2", "space_group": "I4_1/a", "share_of_atoms": 0.333, "formation_energy_eV_per_atom": -2.891, "structure_is_from": "the Materials Project"}], "energy_above_that_mixture_meV_per_atom": 50}, "notes_on_the_results": {"notes": ["Through its 4 O, Cr shares edges with 2 Cr, and corners with 4 Nb. Through its 6 O, Nb shares an edge with 1 Nb, and corners with 2 Cr and 6 Nb (Nb–O–Nb 124 to 148°).", "Another structure of this formula, one built by analogy with a form of CrTa₂O₆, in space group P4_2/mnm, lies 46 meV per atom below the crystal. That structure has a formation energy of −2.796 eV per atom and 11.2 Å³ per atom, and is listed with 18 atoms in its primitive cell. On its own mesh of k-points, that structure's gap is 0.3 eV in r²SCAN+U (a full calculation may find another magnetic order, and a gap that differs by about 1 eV).", "Occupations of the d shells' natural orbitals, out of 1 for each spin, with U = 1 eV on Cr: Cr, majority 0.98, 0.97, 0.96, 0.93, 0.26 and minority 0.19, 0.08, 0.06, 0.05 × 2.", "The electrons with a U may settle in several states, and this is the lowest that a search found in this cell."]}, "run_times": {"relaxation_and_ground_state": ["The learned potential PET-OMat, first guess at the structure, which DFT may not use (18 atoms): 12 s on 4 vCPUs (AMD EPYC).", "r²SCAN+U single point, 8 runs (18 atoms): from 8 s (30 k-points, light settings) to 19 s (36 k-points, spin-polarised) on 4 vCPUs (AMD EPYC), summing to 1.9 min.", "r²SCAN+U single point, 13 runs (spin-polarised): from 10 s (18 atoms, 128 k-points, light settings) to 66 s (72 atoms, 32 k-points, light settings) on 16 vCPUs (AMD EPYC), summing to 4.2 min.", "r²SCAN+U search for the lowest filling of the orbitals (18 atoms, 15 k-points, spin-polarised, light settings): 23 s on 4 vCPUs (AMD EPYC).", "r²SCAN+U search for the lowest filling of the orbitals (36 atoms, 8 k-points, spin-polarised, light settings): 11 s on 16 vCPUs (AMD EPYC).", "r²SCAN+U relaxation, 2 runs (spin-polarised): 14 s (18 atoms, 36 k-points, 8 steps) and 38 s (36 atoms, 24 k-points, 9 steps) on 16 vCPUs (AMD EPYC).", "r²SCAN+U single point with band energies, 3 runs (36 atoms, 96 k-points, spin-polarised): from 51 s (bands at 30 k-points) to 86 s (bands at 94 k-points) on 16 vCPUs (AMD EPYC), summing to 3.3 min.", "Together these used 2.5 vCPU-hours."]}}